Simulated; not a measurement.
{"series": "A free film of a compound in the phase α (corundum, R-3c) with (10-10) faces, 13 layers of cations thick, at its crystal's own lattice, bare", "what_changes": "the compound", "about": "These values are gathered from the members' own records, and the series may have further members that aren't given here. A pair of members is compared in the methods that have both. The methods disagree on it if two put it in opposite orders, each by more than any stated margin, and it's otherwise too close to tell if one is within that margin. Signs are counted likewise. A percentage is null where the mean size is within the margin. Agreement between methods doesn't show that they're right.", "quantities": [{"quantity": "the mean surface energy of its two faces, in J/m²", "methods_and_checks": ["Single points, in VASP unless another code is named, on r²SCAN+rVV10 structures that the learned potential PET-MAD searched, at 0 K with static nuclei. One-shot HSE06 is HSE06's energy and levels on r²SCAN+rVV10's orbitals, without self-consistency. r²SCAN+rVV10's bare surface energies, as means over Wulff shapes, against 17 measured on oxides, nearly all by calorimetry on powders: 28% off on average (our mark is 25%), and 7 are too large in size; the changes between them are 79% off (mark 50%), and 37 of 49 go the right way. This missed our marks. The measurements disagree too: monoclinic ZrO2 has 3.45 J/m² by its heat of solution (Radha et al., 2009), and 1.93 by that of adsorbing water (Drazin and Castro, 2015). r²SCAN+rVV10's shifts of the outer atoms, against 18 from diffraction on TiO2, Al2O3, MgO and ZnO: 64% off on average (our mark is 40%), and 12 are too large in size; 16 of 18 have the right sign. This missed our marks. A search with twice the effort, from another seed, found a lower form, by over 0.02 J/m², in 0 of 40 bare films that keep their phase. The largest gain was 0.00 J/m², or 0% of their mean surface energy. The records give the forms so found, but a film with no such start may have missed as much."], "members": [{"member": "Al2O3", "r²SCAN+rVV10": 2.659, "r²SCAN": 2.399, "PBEsol": 2.294, "LDA": 2.598}, {"member": "Ga2O3", "r²SCAN+rVV10": 2.032, "r²SCAN": 1.77, "PBEsol": 1.601, "LDA": 1.86}], "agreement": {"margin": 0.02, "all methods": {"on_each_member's_sign": {"agree": 2, "disagree": 0}, "on_each_pair's_order": {"agree": 1, "disagree": 0}}, "r²SCAN against r²SCAN+rVV10": {"on_each_member's_sign": {"agree": 2, "disagree": 0}, "on_each_pair's_order": {"agree": 1, "disagree": 0}, "mean_difference": -0.261, "mean_absolute_difference_as_percent_of_the_mean_size": 11.1, "mean_absolute_difference_in_changes_between_members_as_percent_of_their_mean_size": 0.3}, "PBEsol against r²SCAN+rVV10": {"on_each_member's_sign": {"agree": 2, "disagree": 0}, "on_each_pair's_order": {"agree": 1, "disagree": 0}, "mean_difference": -0.398, "mean_absolute_difference_as_percent_of_the_mean_size": 17.0, "mean_absolute_difference_in_changes_between_members_as_percent_of_their_mean_size": 10.5}, "LDA against r²SCAN+rVV10": {"on_each_member's_sign": {"agree": 2, "disagree": 0}, "on_each_pair's_order": {"agree": 1, "disagree": 0}, "mean_difference": -0.116, "mean_absolute_difference_as_percent_of_the_mean_size": 5.0, "mean_absolute_difference_in_changes_between_members_as_percent_of_their_mean_size": 17.7}}}, {"quantity": "the film's energy over the compound's usual crystal, in meV per cation", "methods_and_checks": ["Single points, in VASP unless another code is named, on r²SCAN+rVV10 structures that the learned potential PET-MAD searched, at 0 K with static nuclei. One-shot HSE06 is HSE06's energy and levels on r²SCAN+rVV10's orbitals, without self-consistency. r²SCAN+rVV10's bare surface energies, as means over Wulff shapes, against 17 measured on oxides, nearly all by calorimetry on powders: 28% off on average (our mark is 25%), and 7 are too large in size; the changes between them are 79% off (mark 50%), and 37 of 49 go the right way. This missed our marks. The measurements disagree too: monoclinic ZrO2 has 3.45 J/m² by its heat of solution (Radha et al., 2009), and 1.93 by that of adsorbing water (Drazin and Castro, 2015). r²SCAN+rVV10's shifts of the outer atoms, against 18 from diffraction on TiO2, Al2O3, MgO and ZnO: 64% off on average (our mark is 40%), and 12 are too large in size; 16 of 18 have the right sign. This missed our marks. A search with twice the effort, from another seed, found a lower form, by over 0.02 J/m², in 0 of 40 bare films that keep their phase. The largest gain was 0.00 J/m², or 0% of their mean surface energy. The records give the forms so found, but a film with no such start may have missed as much."], "members": [{"member": "Al2O3", "r²SCAN+rVV10": 393.0, "r²SCAN": 354.5, "PBEsol": 339.0, "LDA": 384.0}, {"member": "Ga2O3", "r²SCAN+rVV10": 325.9, "r²SCAN": 313.5, "PBEsol": 282.5, "LDA": 293.3}], "agreement": {"margin": 3.0, "all methods": {"on_each_member's_sign": {"agree": 2, "disagree": 0}, "on_each_pair's_order": {"agree": 1, "disagree": 0}}, "r²SCAN against r²SCAN+rVV10": {"on_each_member's_sign": {"agree": 2, "disagree": 0}, "on_each_pair's_order": {"agree": 1, "disagree": 0}, "mean_difference": -25.4, "mean_absolute_difference_as_percent_of_the_mean_size": 7.1, "mean_absolute_difference_in_changes_between_members_as_percent_of_their_mean_size": 38.9}, "PBEsol against r²SCAN+rVV10": {"on_each_member's_sign": {"agree": 2, "disagree": 0}, "on_each_pair's_order": {"agree": 1, "disagree": 0}, "mean_difference": -48.7, "mean_absolute_difference_as_percent_of_the_mean_size": 13.5, "mean_absolute_difference_in_changes_between_members_as_percent_of_their_mean_size": 15.8}, "LDA against r²SCAN+rVV10": {"on_each_member's_sign": {"agree": 2, "disagree": 0}, "on_each_pair's_order": {"agree": 1, "disagree": 0}, "mean_difference": -20.8, "mean_absolute_difference_as_percent_of_the_mean_size": 5.8, "mean_absolute_difference_in_changes_between_members_as_percent_of_their_mean_size": 35.2}}}, {"quantity": "the mean surface stress, in N/m", "methods_and_checks": ["Single points, in VASP unless another code is named, on r²SCAN+rVV10 structures that the learned potential PET-MAD searched, at 0 K with static nuclei. One-shot HSE06 is HSE06's energy and levels on r²SCAN+rVV10's orbitals, without self-consistency. It hasn't been checked against measurements. A search with twice the effort, from another seed, found a lower form, by over 0.02 J/m², in 0 of 40 bare films that keep their phase. The largest gain was 0.00 J/m², or 0% of their mean surface energy. The records give the forms so found, but a film with no such start may have missed as much."], "members": [{"member": "Al2O3", "r²SCAN+rVV10": 3.93}, {"member": "Ga2O3", "r²SCAN+rVV10": 0.01}]}]}